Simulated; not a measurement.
{"material": "amorphous Ga₀.₆Ba₀.₄O₁.₃ on GaN", "family": "amorphous insulators on GaN and silicon carbide", "design": {"channel": "GaN", "host": "Ga", "guest": "Ba", "share": 0.4, "nitrogen": 0}, "what": "one cell of amorphous Ga₀.₆Ba₀.₄O₁.₃", "formula": "Ba19Ga28O61", "method": "Quenched from the melt with the learned potential PET-MAD, which also gave the vibrations, and relaxed with its cell in r²SCAN (our DFT code). The gap with vibrations is from one snapshot, so its difference from the gap at rest is noisy. A gap is at Γ. It passes over one filled level for every 20 anions, and up to as many empty ones that are spread over fewer than ten atoms. The optical permittivity is from r²SCAN in VASP.", "check_against_measurements": {"summary": "Barriers for holes were compared with 18 photoemission values from three groups, mostly of simple oxides on GaN. A change of insulator within one group's values was 0.63 eV off, against 1.03 eV for predicting no change, but among the metal oxides alone it was hardly better than predicting no change. Barriers for electrons failed the same check (1.6 eV off, no better than no change), and oxynitrides, the interface's own dipole and the other properties are unchecked.", "properties": {"barrier for holes": {"bar": "missed, with an error in a change of 0.63 eV, where 0.5 was allowed and predicting no change gives 1.03", "least_change_taken_as_resolved": "0.65 eV"}}, "failed": {"barrier for electrons": "an error in a change of 1.63 eV, against a bar of 0.50 and 1.60 for predicting no change"}}, "known_limit": "Against 12 measured cases on GaN and SiC, ten of this method's conduction edges were within about 0.8 eV, as often high as low. MgO's was about 3 eV too low, and that of an oxide of Al and Ti 1.5 eV too high. So a change in the barrier for electrons between insulators was no better than predicting none.", "caveats": ["By our own rule, a cell is partly crystallised if its cations' strongest Bragg peak is over half a perfect crystal's. Glassy ones have 0.15 to 0.4 of it, and some lie between.", "The hybrid's gaps of these glasses can miss those of real films by about 2 eV either way. Silica's is 9.9 eV against a measured 8.9 (Afanas'ev and Stesmans, 2000), and MgO's barriers on GaN are 2.3 eV for holes and 0.1 for electrons, against a measured 1.2 and 2.8 (Supardan and colleagues, 2019)."], "quench_ps": 13.8, "partly_crystallised": false, "density_g_cm3": 4.856, "optical_permittivity_zz": 3.142, "gap_ev": {"r2scan": 3.072, "hse06": 4.098, "dielectric_dependent_pbe0": 5.468, "dielectric_dependent_pbe0_with_vibrations": 5.205}, "cations": {"Ba": {"anions_around": 6.053, "median_bond_angstrom": 2.75}, "Ga": {"anions_around": 4.0, "median_bond_angstrom": 1.851}}, "largest_force_left_ev_angstrom": 0.023, "structure_from_learned_potential": {"lattice_angstrom": [[12.353, 0.0, 0.0], [0.0, 12.353, 0.0], [0.0, 0.0, 12.353]], "sites_fractional": [["Ba", 0.1017, 0.3263, 0.4589], ["O", 0.572, 0.7582, 0.4105], ["O", 0.2609, 0.0198, 0.0753], ["Ba", 0.1977, 0.0056, 0.866], ["Ga", 0.6997, 0.6935, 0.7128], ["O", 0.3393, 0.8467, 0.82], ["O", 0.4861, 0.9571, 0.5004], ["Ga", 0.3176, 0.8971, 0.1342], ["O", 0.8636, 0.0723, 0.6138], ["O", 0.0644, 0.7816, 0.2347], ["O", 0.6622, 0.9984, 0.1008], ["O", 0.4831, 0.4221, 0.8758], ["O", 0.081, 0.5023, 0.2968], ["O", 0.2169, 0.3055, 0.6512], ["Ga", 0.1927, 0.758, 0.3017], ["Ba", 0.1729, 0.0923, 0.2685], ["Ga", 0.4676, 0.9178, 0.8316], ["O", 0.2483, 0.506, 0.4716], ["Ba", 0.4408, 0.6506, 0.1466], ["Ga", 0.2237, 0.6272, 0.5512], ["O", 0.2659, 0.7818, 0.0517], ["Ba", 0.4808, 0.1939, 0.819], ["Ga", 0.8395, 0.9909, 0.4919], ["Ga", 0.5475, 0.9427, 0.0292], ["Ga", 0.5866, 0.848, 0.5301], ["Ga", 0.3752, 0.3268, 0.2099], ["O", 0.5559, 0.5516, 0.2795], ["Ga", 0.5983, 0.6128, 0.4051], ["O", 0.0592, 0.79, 0.7657], ["O", 0.8636, 0.5805, 0.1584], ["O", 0.7991, 0.3985, 0.8343], ["O", 0.2741, 0.8812, 0.2847], ["Ba", 0.9168, 0.3721, 0.2029], ["Ba", 0.7255, 0.982, 0.7611], ["O", 0.7232, 0.9049, 0.5397], ["Ga", 0.0306, 0.6017, 0.3929], ["O", 0.779, 0.6025, 0.6244], ["O", 0.1111, 0.0716, 0.681], ["O", 0.7463, 0.5872, 0.384], ["Ga", 0.9696, 0.0845, 0.7183], ["Ba", 0.641, 0.4235, 0.6937], ["O", 0.5874, 0.8678, 0.905], ["Ba", 0.2616, 0.4069, 0.8305], ["Ba", 0.9657, 0.4293, 0.7046], ["Ga", 0.1012, 0.6491, 0.7945], ["Ga", 0.462, 0.6444, 0.6074], ["O", 0.2154, 0.6299, 0.8868], ["Ba", 0.3975, 0.3544, 0.4871], ["O", 0.9391, 0.9815, 0.8316], ["O", 0.5282, 0.9997, 0.7232], ["Ga", 0.9055, 0.114, 0.275], ["Ga", 0.8125, 0.52, 0.501], ["Ba", 0.8659, 0.9587, 0.0641], ["O", 0.978, 0.9876, 0.239], ["Ga", 0.4955, 0.571, 0.843], ["O", 0.4232, 0.5509, 0.7149], ["O", 0.5722, 0.7497, 0.6464], ["O", 0.4674, 0.8775, 0.1395], ["O", 0.4461, 0.0266, 0.9476], ["O", 0.2222, 0.1447, 0.4706], ["O", 0.6182, 0.4297, 0.0833], ["O", 0.4402, 0.6581, 0.9434], ["O", 0.811, 0.8144, 0.244], ["O", 0.3412, 0.7172, 0.5624], ["O", 0.5286, 0.2046, 0.5836], ["O", 0.2736, 0.3693, 0.3121], ["O", 0.1307, 0.5907, 0.6597], ["O", 0.3344, 0.0731, 0.6622], ["O", 0.3794, 0.4366, 0.1065], ["O", 0.6403, 0.6007, 0.814], ["Ga", 0.6098, 0.4207, 0.2353], ["O", 0.5053, 0.3208, 0.288], ["Ga", 0.3477, 0.1471, 0.033], ["Ga", 0.951, 0.8534, 0.3087], ["Ga", 0.2183, 0.16, 0.6197], ["O", 0.7328, 0.3502, 0.2748], ["O", 0.3188, 0.1986, 0.1706], ["Ga", 0.4901, 0.3865, 0.0207], ["Ga", 0.4731, 0.0685, 0.601], ["O", 0.8663, 0.1671, 0.1419], ["O", 0.8089, 0.7834, 0.7621], ["O", 0.7823, 0.3853, 0.5506], ["O", 0.2643, 0.6358, 0.254], ["O", 0.9544, 0.9068, 0.4518], ["O", 0.4802, 0.2366, 0.0226], ["O", 0.9936, 0.2191, 0.3308], ["Ba", 0.6317, 0.9212, 0.29], ["Ba", 0.9426, 0.749, 0.5859], ["O", 0.9259, 0.7014, 0.3753], ["O", 0.7924, 0.0677, 0.3697], ["Ga", 0.2313, 0.5094, 0.3208], ["O", 0.997, 0.5625, 0.8562], ["Ba", 0.803, 0.5854, 0.9548], ["O", 0.7051, 0.1712, 0.8728], ["Ba", 0.673, 0.2062, 0.0942], ["Ba", 0.6957, 0.2385, 0.4417], ["Ga", 0.8236, 0.6648, 0.2699], ["Ba", 0.0762, 0.6628, 0.0677], ["O", 0.9639, 0.5191, 0.499], ["O", 0.1401, 0.7052, 0.443], ["O", 0.9258, 0.778, 0.9754], ["O", 0.2836, 0.1991, 0.9073], ["Ba", 0.2698, 0.9178, 0.5207], ["Ga", 0.9364, 0.8289, 0.8398], ["O", 0.9445, 0.2195, 0.7808], ["Ga", 0.8156, 0.2548, 0.8393], ["Ga", 0.3158, 0.7351, 0.9168], ["O", 0.5361, 0.544, 0.5217]]}, "structure_after_r2scan": {"lattice_angstrom": [[12.486, -0.364, 0.17], [-0.364, 12.146, 0.206], [0.17, 0.206, 12.503]], "sites_fractional": [["Ba", 0.098, 0.3054, 0.4685], ["O", 0.5794, 0.7626, 0.4149], ["O", 0.2673, 0.0199, 0.078], ["Ba", 0.2181, 0.989, 0.8587], ["Ga", 0.7005, 0.6946, 0.7132], ["O", 0.3506, 0.8275, 0.8116], ["O", 0.5165, 0.9694, 0.4978], ["Ga", 0.328, 0.8971, 0.1287], ["O", 0.8855, 0.0752, 0.6078], ["O", 0.0748, 0.8037, 0.2331], ["O", 0.6647, 0.0016, 0.0901], ["O", 0.4797, 0.4129, 0.88], ["O", 0.0711, 0.5021, 0.3107], ["O", 0.253, 0.2959, 0.637], ["Ga", 0.1936, 0.7621, 0.3002], ["Ba", 0.1619, 0.0746, 0.2726], ["Ga", 0.4798, 0.901, 0.8269], ["O", 0.2362, 0.5044, 0.4787], ["Ba", 0.4373, 0.6468, 0.1489], ["Ga", 0.2214, 0.6278, 0.5535], ["O", 0.2702, 0.7829, 0.0476], ["Ba", 0.4883, 0.1837, 0.8303], ["Ga", 0.8512, 0.9966, 0.4887], ["Ga", 0.5538, 0.9375, 0.02], ["Ga", 0.6032, 0.852, 0.531], ["Ga", 0.3531, 0.3313, 0.2149], ["O", 0.5512, 0.5507, 0.2856], ["Ga", 0.5981, 0.6146, 0.4062], ["O", 0.0627, 0.7966, 0.7675], ["O", 0.8661, 0.5834, 0.1596], ["O", 0.7868, 0.3936, 0.8344], ["O", 0.2882, 0.883, 0.2811], ["Ba", 0.9108, 0.3801, 0.2142], ["Ba", 0.7346, 0.9782, 0.7578], ["O", 0.743, 0.8977, 0.5495], ["Ga", 0.0285, 0.6065, 0.4004], ["O", 0.7748, 0.6062, 0.6242], ["O", 0.1212, 0.0828, 0.6967], ["O", 0.7434, 0.5867, 0.3853], ["Ga", 0.979, 0.0907, 0.7203], ["Ba", 0.6317, 0.4187, 0.6932], ["O", 0.5974, 0.8573, 0.9023], ["Ba", 0.2653, 0.3963, 0.8147], ["Ba", 0.9524, 0.4451, 0.7063], ["Ga", 0.0987, 0.653, 0.7988], ["Ga", 0.4631, 0.6443, 0.6114], ["O", 0.2031, 0.6261, 0.8942], ["Ba", 0.3983, 0.3627, 0.4867], ["O", 0.9384, 0.9848, 0.8304], ["O", 0.5403, 0.996, 0.7207], ["Ga", 0.9001, 0.1178, 0.2692], ["Ga", 0.8063, 0.5254, 0.5042], ["Ba", 0.864, 0.974, 0.0492], ["O", 0.9677, 0.9957, 0.2233], ["Ga", 0.494, 0.5656, 0.8467], ["O", 0.4214, 0.5476, 0.7212], ["O", 0.5762, 0.7513, 0.6487], ["O", 0.473, 0.8731, 0.1364], ["O", 0.4508, 0.0043, 0.9354], ["O", 0.2201, 0.1274, 0.4689], ["O", 0.6066, 0.4339, 0.0855], ["O", 0.4337, 0.6446, 0.9471], ["O", 0.8117, 0.814, 0.2414], ["O", 0.3473, 0.7128, 0.5603], ["O", 0.5357, 0.2149, 0.5946], ["O", 0.2629, 0.3721, 0.3235], ["O", 0.1305, 0.5934, 0.6674], ["O", 0.3438, 0.0566, 0.6526], ["O", 0.3729, 0.4395, 0.1072], ["O", 0.6377, 0.5974, 0.815], ["Ga", 0.5954, 0.4181, 0.2362], ["O", 0.4825, 0.3161, 0.2838], ["Ga", 0.3255, 0.1623, 0.0399], ["Ga", 0.951, 0.8586, 0.3006], ["Ga", 0.2347, 0.1477, 0.6137], ["O", 0.7143, 0.3469, 0.2719], ["O", 0.2706, 0.2202, 0.1615], ["Ga", 0.4797, 0.3837, 0.0259], ["Ga", 0.487, 0.0699, 0.6053], ["O", 0.8563, 0.1796, 0.1436], ["O", 0.8145, 0.7801, 0.7641], ["O", 0.771, 0.385, 0.5497], ["O", 0.2584, 0.6383, 0.2569], ["O", 0.9609, 0.9169, 0.4384], ["O", 0.4677, 0.2289, 0.0369], ["O", 0.9908, 0.2182, 0.3312], ["Ba", 0.6385, 0.9228, 0.2808], ["Ba", 0.9459, 0.7619, 0.5844], ["O", 0.9297, 0.7044, 0.3692], ["O", 0.7912, 0.067, 0.3715], ["Ga", 0.2194, 0.5106, 0.3307], ["O", 0.9816, 0.5722, 0.858], ["Ba", 0.7954, 0.5873, 0.9567], ["O", 0.7075, 0.1566, 0.8768], ["Ba", 0.6705, 0.2142, 0.0883], ["Ba", 0.6906, 0.2335, 0.4431], ["Ga", 0.825, 0.6642, 0.2698], ["Ba", 0.0674, 0.674, 0.0709], ["O", 0.9555, 0.5324, 0.5115], ["O", 0.1426, 0.7103, 0.4454], ["O", 0.9243, 0.7851, 0.9782], ["O", 0.2866, 0.1962, 0.9025], ["Ba", 0.3046, 0.9133, 0.4968], ["Ga", 0.9391, 0.8297, 0.8402], ["O", 0.9417, 0.2265, 0.7741], ["Ga", 0.8133, 0.2513, 0.8352], ["Ga", 0.3161, 0.7234, 0.9191], ["O", 0.5338, 0.5452, 0.5266]]}, "run_times": ["r²SCAN and HSE06 on the channel's crystal in our DFT code (4 atoms): 11 s on 16 vCPUs (Intel Xeon).", "melt, quench and vibrations of the glass with PET-MAD, 6 runs (108 atoms): 1,372 to 1,955 s each on 4 vCPUs (AMD EPYC).", "r²SCAN relaxation of the glass in our DFT code, 6 runs (108 atoms): 368 to 705 s each on 16 vCPUs (Intel Xeon).", "levels of the glass in our DFT code, once with HSE06 and twice with dielectric-dependent PBE0, 6 runs (108 atoms): 578 to 1,204 s each on 16 vCPUs (Intel Xeon).", "melt and quench of the insulator on the channel with PET-MAD, 10 runs (292 atoms): 1,110 to 1,797 s each on 16 vCPUs (AMD EPYC, Intel Xeon).", "r²SCAN relaxation of the stack in our DFT code, 10 runs (382 atoms): 435 to 1,446 s each on 16 vCPUs (Intel Xeon)."]}